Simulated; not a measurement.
{"formula": "C9H14BrNO", "space_group": "Cc", "property": "refractive index and optical absorption", "method": {"name": "r²SCAN+rVV10 by independent particles, moved to HSE06's gap, without excitons, local fields, phonons or spin–orbit coupling", "program": "dft", "known_error": "In our tests on three crystals of molecules or rare-gas atoms the refractive index was 6 to 9% too high, partly because their relaxed cells are denser than the measured ones."}, "notes": ["Local fields, which are strong in a molecule or a molecular ion, would lower the index most along its bonds, and can halve the birefringence, though they hardly changed a carbonate's.", "The onsets rest on HSE06's gap, which is too narrow in such crystals, and leave out excitons, which lower a real edge and so take back much of that error, or reverse it. In our two tests, that gap lay 0.3 and 0.4 eV above the measured edge of absorption.", "Coordinates of k are in the reciprocal axes of the conventional cell.", "The remaining notes are on the crystal's structure and ground state.", "In a crystal of molecules, the gap in r²SCAN+rVV10 was typically 35 to 45% narrower than by G₀W₀ in our tests."], "structure": {"cell": {"a": 5.888, "b": 18.571, "c": 8.048, "beta": 95.32}, "sites": [["C", "4a", 0, 0.0514, 0], ["C", "4a", 0.0279, 0.3036, 0.0599], ["C", "4a", 0.1355, 0.1594, 0.4135], ["C", "4a", 0.1614, 0.1052, 0.2716], ["C", "4a", 0.1579, 0.0969, 0.9025], ["C", "4a", 0.3371, 0.1391, 0.175], ["C", "4a", 0.3462, 0.2074, 0.4178], ["C", "4a", 0.3833, 0.114, 0.0072], ["C", "4a", 0.4435, 0.4105, 0.659], ["H", "4a", 0.081, -0.0006, 0.0327], ["H", "4a", 0.0735, 0.1473, 0.8622], ["H", "4a", 0.1197, 0.1339, 0.5336], ["H", "4a", 0.1849, 0.2752, 0.0404], ["H", "4a", 0.1967, 0.0691, 0.7888], ["H", "4a", 0.2301, 0.0537, 0.3214], ["H", "4a", 0.3041, 0.2648, 0.4192], ["H", "4a", 0.328, 0.4428, 0.7279], ["H", "4a", 0.3435, 0.4605, 0.4208], ["H", "4a", 0.3555, 0.3595, 0.6282], ["H", "4a", 0.4852, 0.1539, 0.9474], ["H", "4a", 0.4622, 0.2121, 0.6766], ["H", "4a", 0.4855, 0.0645, 0.0202], ["H", "4a", 0.4819, 0.3084, 0.883], ["O", "4a", 0.098, 0.2664, 0.7078], ["N", "4a", 0.4378, 0.1933, 0.2537], ["Br", "4a", 0.1186, 0.4055, 0.0871]], "relaxed_in": "r²SCAN+rVV10", "starting_structure": "a measured one from the Crystallography Open Database"}, "values": {"refractive_index_at_long_wavelengths": 1.72, "electronic_permittivity": 2.96, "refractive_index_at_589_nm": 1.75, "refractive_index_at_589_nm_by_polarisation": {"at 17° from c": 1.68, "at 23° from a": 1.74, "along b": 1.84}, "birefringence_at_long_wavelengths": 0.134, "birefringence_at_589_nm": 0.158, "abbe_number": 34, "onset_of_direct_absorption_at_1_per_μm_eV": 4.7, "onset_above_band_gap_eV": 0.06, "onset_of_direct_absorption_at_10_per_μm_eV": 4.73, "direct_absorption_at_589_nm_per_μm": 0, "efficiency_of_an_ideal_solar_cell_0.5_μm_thick_by_direct_absorption_percent": 0.0}, "ground_state": {"method": "r²SCAN+rVV10", "program": "dft", "energy_above_hull_meV_per_atom": 224, "magnetic_order": "none"}, "notes_on_the_results": {"notes": ["Every transition is moved up by 0.99 eV, which makes the least direct gap 4.70 eV, as in HSE06. The band gap in HSE06 is 4.64 eV, and without phonons nothing is absorbed between the two.", "The transition across r²SCAN+rVV10's least direct gap, at a point near k = (0.27, 1, 0.13), is weak: its Kane energy 2|p|²/m is 0.54 eV, as a mean over polarisations. No transition at that point up to 3.0 eV higher has a mean Kane energy of 1 eV. But absorption is strong just above that gap, so the transition across the least direct gap doesn't describe the edge.", "Some polarisation reaches 1 per μm at 4.70 eV, and at 4.89 eV all of them do, a spread of 0.19 eV. The first polarisation lies along b and the last at 22° from c, 90° apart.", "Up to 12 eV, the mean ε₂, smoothed by 0.1 eV, has peaks of 3.5 at 4.9 eV and 3.0 at 9.8 eV.", "The remaining notes are on the crystal's structure and ground state.", "Its volume ends 7% smaller than in the measured structure from which it began. The calculation leaves out thermal and zero-point expansion."]}, "run_times": {"this_property": ["HSE06 single point with band energies (52 atoms, 15 k-points, bands at 8 k-points): 35 s on 16 vCPUs (AMD EPYC).", "r²SCAN+rVV10 single point with independent-particle optics (52 atoms, 45 k-points, 183 bands, k·p interpolation between the k-points): 42 s on 16 vCPUs (AMD EPYC).", "r²SCAN+rVV10 single point with independent-particle optics (52 atoms, 45 k-points, 1 k-point for the optics, 75 empty bands): 35 s on 16 vCPUs (AMD EPYC).", "Together these used 30 vCPU-minutes."]}}